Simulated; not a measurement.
{"formula": "Li2ZrF6", "space_group": "P-31m", "property": "the optical frequencies, with the atoms that move in each", "method": {"name": "lattice dynamics at Γ, starting from the crystal as relaxed in PBE", "program": "our DFT code", "run_in": "PBE", "as_run": ["Our DFT code calculated the vibrations at Γ by perturbation theory in PBE, for the relaxed crystal."], "in_general": "The harmonic frequencies at the zone centre of the primitive cell are calculated in the ground state's own method and magnetic order, for a metal or an insulator. They leave out the longitudinal shift, anharmonicity and the rest of the zone, so they can't show that a crystal is stable. Against 15 or more crystals' measurements, r²SCAN's and HSE06's highest frequency was typically 2 or 3% off, more if soft. Our DFT code gives the force constants, or VASP the forces on displaced atoms, from which our own scripts take them. The scripts impose the crystal's symmetry and the acoustic sum rule, and find the modes."}, "notes": ["Our DFT code calculated the vibrations at Γ by perturbation theory in PBE, for the relaxed crystal."], "values": {"lowest_optical_vibration_at_Γ_in_cm⁻¹": 161, "highest_vibration_at_Γ_without_the_longitudinal_shift_in_cm⁻¹": 554}, "structure": {"cell": {"a": 5.059, "c": 4.7}, "sites": [["Li", "2c", "1/3", "2/3", 0], ["Zr", "1b", 0, 0, 0.5], ["F", "6k", 0.3255, 0, 0.2449]], "relaxed_in": "PBE", "starting_structure": "a measured one from the Crystallography Open Database"}, "notes_on_the_results": {"notes": ["Optical vibrations at Γ in cm⁻¹, each with the element that has the largest share of its kinetic energy: 161 (×2, 100% F), 167 (67% F), 176 (×2, 76% F), 191 (99% F), 217 (99% Li), 224 (×2, 91% F), 233 (×2, 100% F), 249 (100% F), 261 (×2, 86% Li), 280 (73% Li), 290 (100% F), 334 (×2, 86% Li), 426 (×2, 70% F), 458 (×2, 86% F), 471 (54% F), 554 (100% F). In a polar crystal these are the transverse frequencies.", "Each element's frequency in cm⁻¹, if one of its atoms moved in every primitive cell, all in step, with the other atoms held, as a root mean square over sites and directions: Li 295, Zr 256 and F 299. The root mean square of all the frequencies at Γ, with the three acoustic ones as zero, is 294 cm⁻¹."]}, "run_times": {"this_calculation": ["Our DFT code, PBE DFPT Γ-point phonons with their ground state (9 atoms, 96 k-points): 16 s on 4 vCPUs (AMD EPYC)."]}}